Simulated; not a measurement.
{"formula": "GdC12H5O6N2·2H2O", "space_group": "Cc", "property": "a calculation that gave no result", "of": {"calculation": "magnetocrystalline anisotropy", "settings": {"functional": "r2SCAN", "self-consistent": true}}, "method": {"name": "magnetocrystalline anisotropy, for the crystal as relaxed in r²SCAN+rVV10", "program": "dft"}, "notes": ["The remaining notes are on the crystal's structure and ground state.", "The gap in r²SCAN+rVV10 is typically 20 to 30% too narrow, by our tests.", "r²SCAN+rVV10 can choose the wrong magnetic order, or give one to a crystal that really has none."], "caution": "The crystal's structure or ground state is in some doubt; see the notes after the results.", "structure": {"cell": {"a": 17.571, "b": 10.232, "c": 7.278, "beta": 97.23}, "sites": [["N", "4a", 0, 0.0906, 0], ["N", "4a", 0.0276, 0.3217, 0.8662], ["H", "4a", 0.1172, 0.2152, 0.4132], ["H", "4a", 0.1102, 0.4042, 0.2329], ["H", "4a", 0.2054, 0.0943, 0.8815], ["H", "4a", 0.2281, 0.4547, 0.8023], ["H", "4a", 0.2386, 0.1379, 0.3235], ["H", "4a", 0.2594, 0.2243, 0.1585], ["H", "4a", 0.2823, 0.1988, 0.739], ["H", "4a", 0.3355, 0.0784, 0.7273], ["H", "4a", 0.488, 0.2645, 0.0255], ["Gd", "4a", 0.3944, 0.2397, 0.4553], ["C", "4a", 0.0131, 0.1415, 0.5025], ["C", "4a", 0.0361, 0.4449, 0.8118], ["C", "4a", 0.0691, 0.1057, 0.9421], ["C", "4a", 0.0837, 0.1301, 0.441], ["C", "4a", 0.0884, 0.2419, 0.8962], ["C", "4a", 0.107, 0.4965, 0.7826], ["C", "4a", 0.1139, 0.0065, 0.4123], ["C", "4a", 0.1639, 0.2898, 0.8805], ["C", "4a", 0.1711, 0.4191, 0.8189], ["C", "4a", 0.399, 0.4684, 0.1139], ["C", "4a", 0.465, 0.0241, 0.7798], ["C", "4a", 0.4734, 0.472, 0.0345], ["O", "4a", 0.1811, -0.0001, 0.3487], ["O", "4a", 0.2256, 0.2186, 0.9227], ["O", "4a", 0.2682, 0.2142, 0.2935], ["O", "4a", 0.3077, 0.1472, 0.6511], ["O", "4a", 0.36, 0.4279, 0.6096], ["O", "4a", 0.3808, 0.3626, 0.185], ["O", "4a", 0.4035, 0.0267, 0.3243], ["O", "4a", 0.4688, 0.1355, 0.7096]], "relaxed_in": "r²SCAN+rVV10", "starting_structure": "a measured one from the Crystallography Open Database"}, "ground_state": {"method": "r²SCAN+rVV10", "program": "dft", "energy_above_hull_meV_per_atom": 171, "magnetic_order": "ferromagnetic", "kind_of_order_is_decided_in_this_method": false}, "notes_on_the_results": {"notes": ["The anisotropy is not settled, since second variation comes out unstable, and self-consistent runs alone aren't made for an order of so low a symmetry. The finest k-mesh has 18 points, with a smearing of 0.05 eV. An unstable response may be the method's fault, or the calculated collinear order may be no minimum.", "The remaining notes are on the crystal's structure and ground state.", "The magnetic order is undecided, since the lowest states are too close to rank with confidence."]}, "run_times": {"this_calculation": ["r²SCAN single point with force-theorem magnetic anisotropy, stopped by an error, 3 runs (64 atoms, 18 k-points, spin-polarised): 3.3 to 4.2 min each on 16 vCPUs (AMD EPYC), summing to 11 min.", "r²SCAN single point (64 atoms, 18 k-points, spin-polarised): 25 s on 16 vCPUs (AMD EPYC).", "pymatgen, Ewald sums of magnetic dipoles: 2 s on 4 vCPUs (AMD EPYC).", "Together these used 3.1 vCPU-hours."]}}